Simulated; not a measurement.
{"formula": "Hf3CrAl3Ge2", "space_group": "P-62m", "property": "magnetic moments under pressure", "method": {"name": "r²SCAN, from cells of slightly less and more volume with the shape and atoms relaxed, at 0 K", "program": "dft", "known_error": "In our tests of r²SCAN on three strongly magnetic metals, the net moment's fall with pressure was within 12% of the measured one in two of them, but three times too small in YFe₂, and in 29 crystals whose d ln m/d ln V was 1 or more, another meta-GGA found no magnetic order in half, and typically differed by a factor of two in the rest."}, "notes": ["The values leave out spin–orbit coupling.", "The remaining notes are on the crystal's structure and ground state.", "r²SCAN puts the magnetic metals Cr, Fe and Co too low in energy beside many of their compounds, so one that has been made can seem unstable, most of all where that element is among its competing phases.", "r²SCAN can give a metal moments that are too large, or that the real one lacks, and can choose the wrong order."], "values": {"log_moment_slope_with_log_volume": 2.0, "hydrostatic_bulk_modulus_GPa": 130}, "structure": {"cell": {"a": 6.605, "c": 4.033}, "sites": [["Hf", "3f", 0.42, 0, 0], ["Cr", "1a", 0, 0, 0], ["Al", "3g", 0.7648, 0, 0.5], ["Ge", "2d", "1/3", "2/3", 0.5]], "relaxed_in": "r²SCAN", "starting_structure": "a calculated one from the Alexandria database"}, "ground_state": {"method": "r²SCAN", "program": "dft", "energy_above_hull_meV_per_atom": 103, "magnetic_order": "antiferromagnetic"}, "notes_on_the_results": {"notes": ["With 2% less and more volume (steps of 0.02 in ln V), and the shape and atoms relaxed, in the same magnetic order, the pressure changes by +2.71 and −2.48 GPa, which is a bulk modulus of 130 GPa. Each 1% of volume changes a by 0.37% and c by 0.26%.", "The integral of the spin density's size, which is 0.37 μB per atom, changes by −4.20% when squeezed and by +3.79% when stretched, so d ln m/d ln V is 2.00."]}, "run_times": {"this_property": ["r²SCAN relaxation in a fixed cell, 7 runs (18 atoms, 384 k-points, spin-polarised): from 23 s (2 steps) to 1.8 min (4 steps) on 16 vCPUs, summing to 7.3 min."]}}